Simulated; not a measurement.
{"formula": "Li3Ac2InPb4", "space_group": "P-4m2", "property": "orbital make-up of the electronic states", "method": {"name": "r²SCAN, with Löwdin's projections of the states", "program": "our DFT code", "known_error": "In our tests on 61 crystals, our DFT code and VASP agreed within 0.05 eV on a centre and 1 point on a share nine times in ten, but another choice of orbitals often changes a share by 10 to 60% of itself, and typically moves a centre by 0.1 eV, or by 0.3 for an early metal's d and 0.7 for a metal's p."}, "notes": ["Our DFT code projects the states on free atoms' orbitals, made orthogonal by Löwdin's method, and our own script averages over energy, so counts and shares are approximate.", "A shell's centre is the mean energy of the middle 80% of its filled states, over all its element's atoms, and its marks are the means around their 10% and 90% points. Its count includes its share of the bonds, so a formally empty shell has one too.", "Energies are from the Fermi level, and states are counted down to −12 eV, or −17 for Ac 6d, In 5s, In 5p, Pb 6s and Pb 6p. A shell may have gaps between its marks, so its centre is a mean and needn't be a level. Weight in a distant band can pull a mark far out, and the centre too.", "Densities of states are of both spins, and are converged to about 5%, except beside narrow peaks and in dips. Those at the Fermi level are averaged over about 0.1 eV, so beside a steep edge they take in its tail.", "The rest of the states lies in shells that aren't named, such as most elements' outer s, or in no orbital, as between the atoms. Most metals' empty p shells aren't projected on, so their neighbours' counts and shares take in part of that weight.", "The d shell of Ac is wide enough to take in part of the neighbours' states, so its weight in the filled states and at the Fermi level can be too high.", "The f shell of Ac is empty in the free atom, so its count is mixed in from other states, and its weight in the filled states and at the Fermi level depends much on the projection.", "These states are calculated without spin–orbit coupling, which would split In 5p and Pb 6p."], "structure": {"cell": {"a": 4.766, "c": 11.843}, "sites": [["Li", "1a", 0, 0, 0], ["Li", "2g", 0, 0.5, 0.3774], ["Ac", "2g", 0, 0.5, 0.7391], ["In", "1b", 0.5, 0.5, 0], ["Pb", "1c", 0.5, 0.5, 0.5], ["Pb", "1d", 0, 0, 0.5], ["Pb", "2g", 0, 0.5, 0.1523]], "relaxed_in": "r²SCAN", "starting_structure": "a calculated one from the Alexandria database"}, "values": {"filled_shells": {"Ac 6d": {"electrons_per_atom": 2.1, "centre_eV": -2.31, "lower_mark_eV": -8.0, "upper_mark_eV": -0.7}, "Ac 5f": {"electrons_per_atom": 0.4, "centre_eV": -2.95, "lower_mark_eV": -8.9, "upper_mark_eV": -0.6}, "In 5s": {"electrons_per_atom": 1.1, "centre_eV": -6.04, "lower_mark_eV": -9.6, "upper_mark_eV": -4.2}, "In 5p": {"electrons_per_atom": 2.0, "centre_eV": -3.35, "lower_mark_eV": -9.1, "upper_mark_eV": -1.3}, "Pb 6s": {"electrons_per_atom": 1.5, "centre_eV": -8.82, "lower_mark_eV": -10.0, "upper_mark_eV": -5.5}, "Pb 6p": {"electrons_per_atom": 3.0, "centre_eV": -2.14, "lower_mark_eV": -5.3, "upper_mark_eV": -0.7}}, "states_at_the_fermi_level_per_eV_per_atom": 0.13, "mean_states_per_eV_per_atom_in_ranges_from_the_fermi_level": {"−1.5 to 0 eV": 0.43, "−0.3 to 0 eV": 0.089, "0 to 0.3 eV": 0.15, "0 to 1.5 eV": 0.4}, "shares_at_the_fermi_level_percent": {"Pb 6p": 56, "Ac 6d": 27, "Ac 5f": 6, "Pb 6s": 4, "In 5p": 2, "In 5s": 1, "the rest": 4}, "states_at_the_fermi_level_per_eV_per_atom_of_its_element": {"Ac 6d": 0.17, "Ac 5f": 0.04, "In 5s": 0.009, "In 5p": 0.023, "Pb 6s": 0.014, "Pb 6p": 0.18}}, "ground_state": {"method": "r²SCAN", "program": "our DFT code", "energy_above_hull_meV_per_atom": 0, "magnetic_order": "none"}, "notes_on_the_results": {"notes": ["Within 1.5 eV of the Fermi level the density of states, per eV and atom and averaged over about 0.1 eV, is highest (0.81) at the lower end of that range. Within 1.5 eV of the Fermi level it is lowest (0.063) at −0.05 eV."]}, "run_times": {"this_property": ["Our DFT code, r²SCAN single point with density of states (10 atoms, 192 k-points, 1,176-point k-mesh for the density of states): 25 s on 16 vCPUs (AMD EPYC)."]}}